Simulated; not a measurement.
{"formula": "Li2NiSn3O8", "space_group": "R-3m", "property": "magnetic ordering temperature, exchange couplings and magnons", "method": {"name": "r²SCAN+U (U = 2.4 eV on Ni) fit to collinear orders' energies, with a classical Monte Carlo", "program": "The DFT code and UppASD 6.0.2", "known_error": "On oxides and fluorides with a U it was mostly too low, and came within a quarter of the measured ordering temperature for 7 of 9 in our first test but only 1 of 11 in a second, where it gave 0.1 to 2 times the measured one, and it was far too high for a ferromagnetic iodide."}, "notes": ["The couplings are from the energies of collinear orders, with the relaxed crystal held. 6 runs were made, in cells of up to 28 atoms. The k-meshes have 30 to 36 points.", "They are fitted to E = −Σ J e·e over pairs of unit vectors, so a positive J favours parallel spins. There are 3 couplings, out to 8.7 Å, which take in those of longer bonds. They have as many terms as there are energies, so nothing tests the fit.", "The magnons are from linear spin-wave theory without anisotropy.", "The Curie–Weiss temperature is much rougher than an ordering temperature, and can have the wrong sign where couplings compete.", "A coupling's neighbours are the number of such pairs that an atom of its first site has, on average.", "With the same couplings, quantum spins S would have mean-field and Curie–Weiss temperatures (S + 1)/S times as large as these classical ones.", "With a U the couplings and magnons may still be too strong. Classical spins order too low, which can hide that in the temperature.", "The values leave out spin–orbit coupling.", "The remaining notes are on the crystal's structure and ground state.", "In our tests on oxides of divalent Mn or Ni, the gap in r²SCAN with a U was mostly too narrow, by up to 1.8 eV.", "r²SCAN+U can choose the wrong magnetic order, or give one to a crystal that really has none."], "values": {"neel_temperature_K": 11, "mean_field_temperature_K": 17, "curie_weiss_temperature_K": -21, "model_keeps_the_order": true, "magnon_bandwidth_meV": 4.8, "fastest_magnon_speed_km_per_s": 3.6, "slowest_magnon_speed_km_per_s": 1.5, "mean_spins_with_what_they_induce_μB": {"Ni": 2.0}, "chief_couplings": [{"pair": "Ni–Ni", "distance_Å": 6.09, "neighbours": 6, "spins": "opposed", "J_meV": -0.8}, {"pair": "Ni–Ni", "distance_Å": 6.24, "neighbours": 6, "spins": "parallel", "J_meV": -0.09}, {"pair": "Ni–Ni", "distance_Å": 8.72, "neighbours": 6, "spins": "opposed", "J_meV": 0.0}]}, "structure": {"cell": {"a": 6.242, "c": 14.725}, "sites": [["Li", "6c", 0, 0, 0.3807], ["Ni", "3a", 0, 0, 0], ["Sn", "9d", 0.5, 0, 0.5], ["O", "6c", 0, 0, 0.2428], ["O", "18h", 0.1512, 0.8488, 0.0895]], "relaxed_in": "r²SCAN+U (U = 2.4 eV on Ni)", "starting_structure": "a calculated one, made by putting other elements into a structure from the Materials Project or the Crystallography Open Database and relaxing it with the learned potential PET-OMat"}, "ground_state": {"method": "r²SCAN+U", "program": "dft", "energy_above_hull_meV_per_atom": 9, "magnetic_order": "antiferromagnetic"}, "notes_on_the_results": {"notes": ["All of one atom's couplings add up to: Ni +4.28 meV. In such a sum each counts as positive where it favours this order. In the model, parallel spins lie 4.8 meV per spin above this order, with the structure held.", "In the model this order is stable against every small turn, so no spiral, canting or other order lies lower."]}, "run_times": {"this_property": ["r²SCAN+U single point, 2 runs (28 atoms, 32 k-points, spin-polarised): 16 to 17 s each on 4 vCPUs (Intel Xeon).", "r²SCAN+U single point, 4 runs (28 atoms, spin-polarised): from 8 s (30 k-points) to 14 s (36 k-points) on 16 vCPUs, summing to 41 s.", "UppASD, classical Heisenberg Monte Carlo temperature scan with the model's ground state and spin waves (2 spins and 18 couplings per cell, supercells of some thousands of spins): 15 s on 16 vCPUs (Intel Xeon).", "Together these used 17 vCPU-minutes."]}}